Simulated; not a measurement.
{"formula": "Li3BN2", "space_group": "P4_2/mnm", "property": "band gap", "method": {"name": "HSE06, without phonons or spin–orbit coupling, but for the values that name the coupling", "program": "dft"}, "notes": ["HSE06's band edges were sought on its k-mesh, at points where the ground state's bands lie at or near their edges, and where its own levels pointed to a narrower gap. So a place that symmetry doesn't fix is usually taken from those bands, and is only rough.", "Coordinates of k are in the reciprocal axes of the conventional cell."], "values": {"band_gap_eV": 4.67, "gap_type": "indirect", "valence_top_at": "A", "conduction_bottom_at": "near k = (0.09, 0.09, 0)", "least_direct_gap_eV": 5.24, "least_direct_gap_at": "near k = (0.14, 0.14, 0)", "band_gap_with_spin_orbit_eV": 4.67}, "structure": {"cell": {"a": 4.631, "c": 5.183}, "sites": [["Li", "2a", 0, 0, 0], ["Li", "4d", 0, 0.5, 0.25], ["B", "2b", 0, 0, 0.5], ["N", "4f", 0.2956, 0.2956, 0]], "relaxed_in": "r²SCAN", "starting_structure": "a measured one from the Crystallography Open Database"}, "ground_state": {"method": "r²SCAN", "program": "dft", "energy_above_hull_meV_per_atom": 0, "band_gap_eV": 4.02, "magnetic_order": "none"}, "notes_on_the_results": {"notes": ["Spin–orbit coupling doesn't change the gap in r²SCAN on this structure, and so is taken not to change HSE06's."], "on_the_method": {"known_error": "In our tests on crystals other than halides to which it gave 4 to 6 eV, HSE06 missed 14 measured band gaps by 0.4 eV on average, nearly always too narrow, and 28 edges of absorption by as much, either way."}}, "run_times": {"this_property": ["HSE06 single point with band energies (12 atoms, 54 k-points, bands at 7 k-points): 6 s on 16 vCPUs (AMD EPYC).", "r²SCAN+SOC single point with band energies (12 atoms, 5×5×5 k-mesh, with a search for the band edges over many further k-points): 5 s on 16 vCPUs (AMD EPYC).", "Together these used 2.9 vCPU-minutes.", "Of these, the runs added for a study of the band edges with spin–orbit coupling (methods run: r²SCAN+SOC) used 80 vCPU-seconds.", "A calculation may also rest on runs that weren't added for it."]}}